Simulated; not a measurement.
{"formula": "MgNb2Ru3", "space_group": "P4/mmm", "property": "plasma frequency and Fermi velocity", "method": {"name": "r²SCAN", "program": "The DFT code and BoltzTraP2 26.3.1", "known_error": "In our tests on 28 metals, its plasma frequencies missed the measured ones by 13% in the median and were mostly too high, most of all in the magnets Fe and FeSn, at 1.7 and 2.6 times the measured."}, "notes": ["BoltzTraP2 interpolated the bands from 528 irreducible k-points. The sums over the Fermi surface are at 300 K, without spin–orbit coupling. The plasma frequency is Drude's, unscreened. All electrons are taken to have one mean free path λ, which isn't calculated. Correlations that make electrons heavier are left out."], "values": {"plasma_frequency_eV": 2.87, "rms_fermi_velocity_1e5_m_per_s": 4.38, "resistivity_times_mean_free_path_1e-16_ohm_m2": 29.7, "lowest_plasma_frequency_eV": 2.12, "highest_plasma_frequency_eV": 3.18, "resistivity_times_mean_free_path_along_best_axis_1e-16_ohm_m2": 24.6, "resistivity_times_mean_free_path_along_worst_axis_1e-16_ohm_m2": 50.9}, "structure": {"cell": {"a": 3.153, "c": 9.445}, "sites": [["Mg", "1a", 0, 0, 0], ["Nb", "2g", 0, 0, 0.3259], ["Ru", "1d", 0.5, 0.5, 0.5], ["Ru", "2h", 0.5, 0.5, 0.1794]], "relaxed_in": "r²SCAN", "starting_structure": "a calculated one from the Open Quantum Materials Database"}, "ground_state": {"method": "r²SCAN", "program": "dft", "energy_above_hull_meV_per_atom": 0, "magnetic_order": "none"}, "notes_on_the_results": {"notes": ["The plasma frequency is 3.18 eV in the ab plane and 2.12 along c, with a root mean square of 2.87. On their own k-mesh, these sums have 0.26 states per eV and atom at the Fermi level.", "The resistivity times λ is 24.6 × 10⁻¹⁶ Ω m² in the ab plane and 50.9 along c, with a harmonic mean of 29.7."]}, "run_times": {"this_property": ["r²SCAN single point with band energies, 4 runs (6 atoms, 486 k-points): from 12 s (bands at 90 k-points) to 25 s (bands at 320 k-points) on 4 vCPUs (AMD EPYC), summing to 73 s.", "r²SCAN single point with band energies (6 atoms, 486 k-points, bands at 528 k-points): 7 s on 16 vCPUs (AMD EPYC).", "BoltzTraP2, band interpolation and Boltzmann transport, 3 runs (6 atoms, 7 bands): from 8 s (216 irreducible k-points) to 9 s (528 irreducible k-points) on 4 vCPUs (AMD EPYC), summing to 26 s.", "Together these used 8.5 vCPU-minutes."]}}